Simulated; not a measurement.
{"formula": "TiNbMo2", "space_group": "P4/mmm", "property": "electric field gradients and quadrupole couplings", "method": {"name": "r²SCAN", "program": "dft", "known_error": "In our tests on 74 crystals, 83 quadrupole couplings of various elements lay typically 10% from the measured ones, and within 25% four times in five, though small ones can be far off."}, "notes": ["The gradients are for atoms at rest. Vzz is the tensor's principal value of largest size. A coupling is the size of eQVzz/h, for the isotope's tabulated quadrupole moment Q (Stone, IAEA, INDC(NDS)-0833, 2021)."], "caution": "Some of these results are doubtful; see the notes after them.", "values": {"sites": {"Ti": {"Vzz_1e21_V_per_m2": 0.15, "asymmetry": 0.0, "isotope": "49Ti", "quadrupole_coupling_size_MHz": 0.894, "highest_NQR_line_MHz": 0.192}, "Nb": {"Vzz_1e21_V_per_m2": -1.16, "asymmetry": 0.0, "Vzz_axis": "along c", "isotope": "93Nb", "quadrupole_coupling_size_MHz": 8.94, "highest_NQR_line_MHz": 1.49}, "Mo": {"Vzz_1e21_V_per_m2": -1.55, "asymmetry": 0.6, "isotope": "95Mo", "quadrupole_coupling_size_MHz": 0.827, "highest_NQR_line_MHz": 0.234}}}, "structure": {"cell": {"a": 4.507, "c": 3.188}, "sites": [["Ti", "1a", 0, 0, 0], ["Nb", "1c", 0.5, 0.5, 0], ["Mo", "2e", 0, 0.5, 0.5]], "relaxed_in": "r²SCAN", "starting_structure": "a calculated one from the Alexandria database"}, "ground_state": {"method": "r²SCAN", "program": "dft", "energy_above_hull_meV_per_atom": 56, "magnetic_order": "none"}, "notes_on_the_results": {"notes": ["By Löwdin's projections, Nb's d orbitals hold 4.35 electrons, and dxy + dx²−y² − (dxz + dyz)/2 − dz² is −0.01, with z along the axis of Vzz. These counts move charge from anions to cations, so they compare only between sites with like neighbours, and to about 0.03 electron. A positive imbalance makes Vzz more positive, but uneven p orbitals, which aren't counted, often outweigh it.", "At Ti and Mo, a coarser mesh of k-points may change the gradient by up to a quarter, or by 0.04 × 10²¹ V/m² where it is small."]}, "run_times": {"this_property": ["r²SCAN single point with electric field gradients (4 atoms, 15,876 k-points): 21 s on 16 vCPUs (Intel Xeon).", "r²SCAN single point with electric field gradients (4 atoms, 5,832 k-points): 39 s on 4 vCPUs (Intel Xeon).", "r²SCAN single point (4 atoms, 3,328 k-points): 22 s on 4 vCPUs (Intel Xeon).", "Together these used 9.7 vCPU-minutes."]}}